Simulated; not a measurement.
{"formula": "Sr2AsN2", "space_group": "C2/m", "property": "refractive index and optical absorption", "method": {"name": "r²SCAN by independent particles, moved to HSE06's gap, without excitons, local fields, phonons or spin–orbit coupling", "program": "dft", "known_error": "We have no test on magnets, and in our tests on 54 other crystals with direct gaps over 1.2 eV, it missed the refractive index measured below the gap by 3% on average."}, "notes": ["The onsets share the error of HSE06's gap. We have no test on such magnets, and in our tests on 44 magnetic insulators of 3d metals HSE06 missed the measured gap by 0.7 eV on average.", "The remaining notes are on the crystal's structure and ground state.", "r²SCAN can choose the wrong magnetic order, or give one to a crystal that really has none."], "caution": "Some of these results are doubtful; see the notes after them.", "values": {"refractive_index_at_long_wavelengths": 3.25, "electronic_permittivity": 10.6, "refractive_index_at_589_nm": 3.05, "refractive_index_at_589_nm_by_polarisation": {"along b": 2.25, "at 10° from c": 3.1, "nearly perpendicular to the bc plane": 3.75}, "birefringence_at_long_wavelengths": 0.813, "birefringence_at_589_nm": 1.497, "abbe_number": null, "onset_of_direct_absorption_at_1_per_μm_eV": 1.1, "onset_above_band_gap_eV": 0.28, "onset_of_direct_absorption_at_10_per_μm_eV": 1.12, "direct_absorption_at_589_nm_per_μm": 43, "efficiency_of_an_ideal_solar_cell_0.5_μm_thick_by_direct_absorption_percent": 21.7}, "structure": {"cell": {"a": 8.096, "b": 4.513, "c": 6.971, "beta": 114.45}, "sites": [["Sr", "4i", 0.2434, 0, 0.7512], ["As", "2a", 0, 0, 0], ["N", "4i", 0.4361, 0, 0.5208]], "relaxed_in": "r²SCAN", "starting_structure": "a calculated one from the Alexandria database"}, "ground_state": {"method": "r²SCAN", "program": "dft", "energy_above_hull_meV_per_atom": 84, "magnetic_order": "antiferromagnetic"}, "notes_on_the_results": {"notes": ["Every transition is moved up by 0.68 eV, which makes the least direct gap 1.10 eV, as in HSE06. The band gap in HSE06 is 0.82 eV, and without phonons nothing is absorbed between the two.", "The transition across r²SCAN's least direct gap is weak: its Kane energy 2|p|²/m is 0.82 eV, as a mean over polarisations. No transition at that point up to 3.0 eV higher has a mean Kane energy of 1 eV. But absorption is strong just above that gap, so the transition across the least direct gap doesn't describe the edge.", "The polarisations' onsets lie close together: their spread, from where one reaches 1 per μm to where all do, is 0.07 eV.", "Up to 8 eV, the mean ε₂, smoothed by 0.1 eV, has 5 peaks, of which the lowest in energy and the most prominent are 14 at 1.3 eV, 11 at 2.1 eV, 4.7 at 5.0 eV and 5.2 at 7.4 eV.", "Light of 589 nm lies above the direct gap, so the index there is the real part of a complex one, which we haven't tested and which can change fast with the wavelength. The mean index doesn't rise from 656 nm to 486, where it is 3.29 and 2.14, so it has no Abbe number.", "Sunlight (AM1.5G) offers 53.1 mA/cm² above the band gap of 0.82 eV, of which a film 500 nm thick on a mirror, with no reflection at its front, absorbs 44.1 by direct transitions. With only the radiative loss of a perfect absorber with that gap, a film's efficiency would be 21.7%. That is as uncertain as the absorption near the edge.", "The shift exceeds the gap that it corrects, so the strength of the absorption near the edge is uncertain. Where that absorption is strong, the index is uncertain too, even at long wavelengths. In a magnet one shift for all transitions is crude, and those within an ion's own shell, which colour many such crystals, are missing. Local fields, which are strong in a molecule or a molecular ion, would lower the index most along its bonds, and can halve the birefringence.", "The remaining notes are on the crystal's structure and ground state.", "In r²SCAN, a gap as narrow as this crystal's is often half the real one, or less."]}, "run_times": {"this_property": ["HSE06 single point with band energies (10 atoms, 36 k-points, bands at 9 k-points, spin-polarised): 28 s on 16 vCPUs (AMD EPYC).", "r²SCAN single point with independent-particle optics (10 atoms, 392 k-points, 109 bands, k·p interpolation between the k-points, spin-polarised): 60 s on 16 vCPUs (AMD EPYC).", "r²SCAN single point with independent-particle optics (10 atoms, 392 k-points, 1 k-point for the optics, 33 empty bands, spin-polarised): 18 s on 16 vCPUs (AMD EPYC).", "Together these used 28 vCPU-minutes."]}}